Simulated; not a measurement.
{"formula": "Pd2PtCu", "space_group": "Cmmm", "property": "electric field gradients and quadrupole couplings", "method": {"name": "r²SCAN", "program": "our DFT code", "known_error": "These runs use's own PAW data, which differ from the ground state's."}, "notes": ["The gradients are for atoms at rest. Vzz is the tensor's principal value of largest size. A coupling is the size of eQVzz/h, for the isotope's tabulated quadrupole moment Q (Stone, IAEA, INDC(NDS)-0833, 2021).", "Spin–orbit coupling is left out, which can move the gradients at and beside Pt. In our tests it moved some heavy elements' by next to nothing, and Bi's in Bi₂Se₃ by over half.", "We haven't compared a gradient at Pt with measurement, so the known error doesn't cover it."], "caution": "Some of these results are doubtful; see the notes after them.", "values": {"sites": {"Pd": {"Vzz_1e21_V_per_m2": -0.87, "asymmetry": 0.77, "isotope": "105Pd", "quadrupole_coupling_size_MHz": 13.9, "highest_NQR_line_MHz": 3.84}, "Pt": {"Vzz_1e21_V_per_m2": 2.05, "asymmetry": 0.31, "Vzz_axis": "along c (towards a neighbouring Pt)"}, "Cu": {"Vzz_1e21_V_per_m2": -1.15, "asymmetry": 0.62, "isotope": "63Cu", "quadrupole_coupling_size_MHz": 6.12, "highest_NQR_line_MHz": 3.25}}}, "structure": {"cell": {"a": 5.401, "b": 7.736, "c": 2.729}, "sites": [["Pd", "4e", 0.25, 0.25, 0], ["Pt", "2c", 0.5, 0, 0.5], ["Cu", "2d", 0, 0, 0.5]], "relaxed_in": "r²SCAN", "starting_structure": "a calculated one from the Alexandria database"}, "ground_state": {"method": "r²SCAN", "program": "our DFT code", "energy_above_hull_meV_per_atom": 0, "magnetic_order": "none"}, "notes_on_the_results": {"notes": ["At Pt, a coarser mesh of k-points changes the gradient by 8%.", "By Löwdin's projections in our DFT code, Pt's d orbitals hold 8.99 electrons, and dxy + dx²−y² − (dxz + dyz)/2 − dz² is +0.12, with z along the axis of Vzz. These counts move charge from anions to cations, so they compare only between sites with like neighbours, and to about 0.03 electron. A positive imbalance makes Vzz more positive, but uneven p orbitals, which aren't counted, often outweigh it.", "The gradient at Pd and Pt is what is left of large parts that cancel. In our repeats of gradients over 0.3 × 10²¹ V/m² that passed our other checks, our DFT code's and VASP's sizes differed by over a quarter at 3 of 36 sites of Pd.", "At Pd and Cu, a coarser mesh of k-points may change the gradient by up to a quarter, or by 0.04 × 10²¹ V/m² where it is small."]}, "run_times": {"this_property": ["Our DFT code, r²SCAN single point with electric field gradients (4 atoms, 17,400 k-points): 43 s on 16 vCPUs (Intel Xeon).", "Our DFT code, r²SCAN single point with electric field gradients on a coarser k-mesh as a check (4 atoms, 6,750 k-points): 65 s on 4 vCPUs (Intel Xeon).", "Our DFT code, r²SCAN single point (4 atoms, 3,456 k-points): 37 s on 4 vCPUs (AMD EPYC).", "Together these used 18 vCPU-minutes."]}}